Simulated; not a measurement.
{"formula": "Na2Pb2OsO6", "space_group": "C2/m", "property": "band gap", "method": {"name": "HSE06, without phonons or spin–orbit coupling", "program": "dft", "known_error": "In our tests HSE06 and r²SCAN disagreed on which magnets are half-metals, as on Co₂MnSi and Co₂FeSi, and we have no test of one spin's gap against measurement."}, "notes": ["HSE06 exaggerates a metal's splitting of the spins, and can make a half-metal of one that really has no such gap, or no moments.", "The calculation keeps the crystal's symmetry, so it could miss a gap that needs orbitals or charges to order, or atoms to pair.", "Spin–orbit coupling, which is left out, can open a gap in a partly filled 4d or 5d shell.", "The remaining notes are on the crystal's structure and ground state.", "Without a U, r²SCAN can turn an insulating oxide or halide with moments into a metal.", "The magnetic orders were compared without spin–orbit coupling, which is strong on Os, and can change which is lowest.", "r²SCAN can give a metal moments that are too large, or that the real one lacks, and can choose the wrong order."], "values": {"band_gap_eV": 0.0, "gap_of_one_spin_eV": 1.57}, "structure": {"cell": {"a": 6.22, "b": 10.039, "c": 5.771, "beta": 105.23}, "sites": [["Na", "4g", 0, 0.1481, 0], ["Pb", "4h", 0, 0.3381, 0.5], ["Os", "2c", 0, 0, 0.5], ["O", "4i", 0.1945, 0, 0.2903], ["O", "8j", 0.1817, 0.1426, 0.6901]], "relaxed_in": "r²SCAN", "starting_structure": "a calculated one from the Alexandria database"}, "ground_state": {"method": "r²SCAN", "program": "dft", "energy_above_hull_meV_per_atom": 107, "band_gap_eV": 0.0, "band_gap_with_spin_orbit_eV": 0.0, "magnetic_order": "ferromagnetic"}, "notes_on_the_results": {"notes": ["The valence and conduction bands overlap, by at least 0.64 eV.", "It is a half-metal in HSE06: the minority spin has a gap of 1.57 eV, with the Fermi level about 0.5 eV above the gap's lower edge.", "In r²SCAN it is a half-metal too."]}, "run_times": {"this_property": ["HSE06 single point with band energies, 2 runs (11 atoms, 105 k-points, bands at 9 k-points, spin-polarised): 49 s to 2.4 min each on 16 vCPUs (Intel Xeon).", "PBEsol+U single point, 6 runs (11 atoms, 18 k-points, spin-polarised): 6 to 8 s each on 4 vCPUs (Intel Xeon), summing to 45 s.", "PBEsol+U search for the lowest filling of the orbitals (11 atoms, 18 k-points, spin-polarised, light settings): 27 s on 4 vCPUs (Intel Xeon).", "Together these used 56 vCPU-minutes."]}}